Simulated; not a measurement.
{"formula": "Co4PdPt5", "space_group": "P4/mmm", "property": "relaxed structure and formation energy", "method": {"name": "r²SCAN", "program": "our DFT code", "known_error": "On magnetic metals in our tests, it missed measured formation enthalpies by 0.08 eV per atom and volumes by 2% on average. Its competing phases and elements may have used any of our builds. Put on one zero, their energies agreed within 0.13 meV per atom in nine of ten, but about one magnetic run in fifty ended in another state."}, "notes": ["A learned potential took the relaxation's first steps, and DFT finished it. No distortion of lower symmetry was looked for, except any that an order of spins or orbitals brings, so the crystal may be unstable against one.", "The values with spin–orbit coupling rest on a further run, with no atom moved and the spins started along c. All the others leave it out. In our tests on six compounds, our DFT code and VASP differed by 0.01 eV per atom on average in the coupling's effect on the formation energy.", "The hull is built from a list of measured and predicted phases of these elements, in the same method. Most of those were relaxed by a learned potential and then loosely by DFT, which in a few left the potential's cell as it was.", "In our tests the cohesive energies of 22 transition metals missed by 0.4 eV per atom on average, and a compound carries its elements' errors in proportion.", "The states at the Fermi level are averaged over about 0.1 eV.", "A label such as Co1 counts that element's sites, in the structure's order.", "The formation energy is relative to ferromagnetic fcc Co (lower in r²SCAN than its usual form), fcc Pd (ferromagnetic in r²SCAN, unlike the real metal; the moments lower that metal by about 10 meV per Pd atom) and fcc Pt.", "Our list of phases has no other structure of this formula, so none was compared.", "r²SCAN puts the magnetic metals Cr, Fe and Co too low in energy beside many of their compounds, so one that has been made can seem unstable, most of all where that element is among its competing phases. In our tests, the formation energies of CoSb, Co₂P, Zr₂Co, HfCo₂, FeGe, FeSi and Cr₃Si lay about 0.1 to 0.2 eV per atom above measured ones, but those of Pt's alloys with Cr or Fe (CrPt₃, FePt, FePt₃ and Fe₃Pt) lay about as far below.", "r²SCAN can give a metal moments that are too large, or that the real one lacks, and can choose the wrong order."], "structure": {"cell": {"a": 2.693, "c": 18.889}, "sites": [["Co", "2g", 0, 0, 0.2052], ["Co", "2g", 0, 0, 0.4019], ["Pd", "1a", 0, 0, 0], ["Pt", "1d", 0.5, 0.5, 0.5], ["Pt", "2h", 0.5, 0.5, 0.1107], ["Pt", "2h", 0.5, 0.5, 0.3043]], "relaxed_in": "r²SCAN", "before_relaxation": {"source": "a calculated one from the Alexandria database", "space_group": "P4/mmm", "cell": {"a": 2.721, "c": 18.774}, "sites": [["Co", "2g", 0, 0, 0.2067], ["Co", "2g", 0, 0, 0.4017], ["Pd", "1a", 0, 0, 0], ["Pt", "1d", 0.5, 0.5, 0.5], ["Pt", "2h", 0.5, 0.5, 0.1119], ["Pt", "2h", 0.5, 0.5, 0.3049]]}}, "values": {"formation_energy_eV_per_atom": -0.135, "energy_above_hull_meV_per_atom": 1, "cohesive_energy_eV_per_atom": 5.28, "band_gap_eV": 0.0, "states_at_fermi_level_per_eV_per_atom": 0.73, "unenhanced_sommerfeld_coefficient_mJ_per_K2_per_mol_of_atoms": 1.71, "density_g_per_cm3": 15.98, "volume_Å3_per_atom": 13.7, "magnetic_order": "ferromagnetic", "kind_of_order_is_decided_in_this_method": true, "net_moment_μB_per_formula_unit": 10.43, "formation_energy_with_spin_orbit_eV_per_atom": -0.124, "band_gap_with_spin_orbit_eV": 0.0, "states_at_fermi_level_with_spin_orbit_per_eV_per_atom": 0.75, "dimensions_of_bonding": 3, "is_polar": false, "nearest_neighbours_Å": {"Co–Pt": 2.61, "Pd–Pd": 2.69}, "neighbours": {"Co1": "8 Pt (4 at 2.61 and 4 at 2.67 Å) and 4 Co at 2.69 Å [cuboctahedron]", "Co2": "8 Pt (4 at 2.65 and 4 at 2.66 Å) and 4 Co at 2.69 Å [cuboctahedron]", "Pd": "4 Pd at 2.69 Å and 8 Pt at 2.83 Å [cuboctahedron]", "Pt1": "8 Co at 2.66 Å and 4 Pt at 2.69 Å [cuboctahedron]", "Pt2": "4 Co at 2.61 Å, 4 Pt at 2.69 Å and 4 Pd at 2.83 Å [cuboctahedron]", "Pt3": "8 Co (4 at 2.65 and 4 at 2.67 Å) and 4 Pt at 2.69 Å [cuboctahedron]"}, "shortest_distances_of_other_pairs_Å": {"Co–Pd": 3.88}, "lowest_mixture_of_other_formulas": [{"formula": "CoPdPt2", "space_group": "P4/mmm", "share_of_atoms": 0.4, "formation_energy_eV_per_atom": -0.133, "structure_is_by_analogy": true}, {"formula": "CoPt2", "space_group": "I4/mmm", "share_of_atoms": 0.36, "formation_energy_eV_per_atom": -0.152, "structure_is_from": "Alexandria"}, {"formula": "Co3Pt", "space_group": "P6_3/mmc", "share_of_atoms": 0.24, "formation_energy_eV_per_atom": -0.117, "structure_is_from": "the Materials Project"}], "energy_above_that_mixture_meV_per_atom": 1}, "run_times": {"relaxation_and_ground_state": ["The learned potential PET-OMat, first guess at the structure, which DFT may not use (10 atoms): 9 s on 4 vCPUs (AMD EPYC).", "Our DFT code, r²SCAN single point, 18 runs: from 13 s (10 atoms, 242 k-points, light settings) to 71 s (20 atoms, 128 k-points, spin-polarised, light settings) on 4 vCPUs (AMD EPYC), summing to 9.3 min.", "Our DFT code, r²SCAN single point, 16 runs (spin-polarised): from 14 s (20 atoms, 162 k-points, light settings) to 73 s (40 atoms, 64 k-points, light settings) on 16 vCPUs, summing to 7.7 min.", "Our DFT code, r²SCAN relaxation, 3 runs (spin-polarised): from 16 s (10 atoms, 288 k-points, 5 steps) to 70 s (20 atoms, 324 k-points, 4 steps) on 16 vCPUs (AMD EPYC), summing to 2.1 min.", "Our DFT code, r²SCAN single point with band energies (10 atoms, 676 k-points, bands at 198 k-points, spin-polarised): 24 s on 16 vCPUs (AMD EPYC).", "Our DFT code, r²SCAN single point with density of states (10 atoms, 162 k-points, 1,296-point k-mesh for the density of states, spin-polarised): 20 s on 16 vCPUs (AMD EPYC).", "Our DFT code, r²SCAN+SOC single point with density of states (10 atoms, 162 k-points, 1,296-point k-mesh for the density of states): 38 s on 16 vCPUs (AMD EPYC).", "Together these used 3.6 vCPU-hours."]}}